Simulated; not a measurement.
{"formula": "NbFe2Ir", "space_group": "P4/mmm", "property": "Bader charges", "method": {"name": "r²SCAN, with Bader's analysis of the density", "program": "our DFT code", "known_error": "In our tests on over 100 crystals, our DFT code's and VASP's mean charges of an element differed by 0.01 e in the median, and by about 0.3 e at most, in perchlorates, where our DFT code's match a calculation with all the electrons."}, "notes": ["A Bader charge is not an oxidation state: in a salt it's usually smaller, and in an alloy it also counts how the atoms share the space.", "Our own script averages the atoms' charges, and gives any maximum of the density on a bond between two like atoms of a non-metal or metalloid to those atoms.", "Electrons between the atoms, as in an electride, count as an atom's unless the density has a maximum there.", "The values leave out spin–orbit coupling.", "The remaining notes are on the crystal's structure and ground state.", "r²SCAN puts the magnetic metals Cr, Fe and Co too low in energy beside many of their compounds, so one that has been made can seem unstable, most of all where that element is among its competing phases.", "r²SCAN can give a metal moments that are too large, or that the real one lacks, and can choose the wrong order."], "structure": {"cell": {"a": 3.871, "c": 3.663}, "sites": [["Nb", "1a", 0, 0, 0], ["Fe", "2e", 0, 0.5, 0.5], ["Ir", "1c", 0.5, 0.5, 0]], "relaxed_in": "r²SCAN", "starting_structure": "a calculated one from the Alexandria database"}, "values": {"mean_charges_e": {"Nb": 1.19, "Fe": 0.1, "Ir": -1.39}, "mean_basin_volumes_Å3": {"Nb": 12.6, "Fe": 11.5, "Ir": 19.3}}, "ground_state": {"method": "r²SCAN", "program": "our DFT code", "energy_above_hull_meV_per_atom": 121, "magnetic_order": "antiferromagnetic"}, "run_times": {"this_property": ["Our DFT code, r²SCAN single point with Bader charges (4 atoms, 3,744 k-points, spin-polarised): 43 s on 16 vCPUs (AMD EPYC)."]}}